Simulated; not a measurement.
{"series": "on amorphous InGaZnO₄ with 6.9 OH per nm²: first SiL₄ binds at O–H and loses L as HL; and in this step H₂O replaces the grafted group's L with OH, releasing HL", "what_changes": "the ligand L", "about": "These values are gathered from the members' own records, and the series may have further members that aren't given here. A pair of members is compared in the methods that have both. The methods disagree on it if two put it in opposite orders, each by more than any stated margin, and it's otherwise too close to tell if one is within that margin. Signs are counted likewise. A percentage is null where the mean size is within the margin. Agreement between methods doesn't show that they're right.", "quantities": [{"quantity": "the adsorption energy, in eV", "methods_and_checks": ["Plane-wave PAW DFT on slabs in the DFT code, with no zero-point terms. A learned potential proposed the structures, r²SCAN+rVV10 converged them, and any other method is a single point on those. This sort of step missed our check against measurements. Against 4 measured apparent activation energies, of silanes with silica's OH and of water with Al–CH₃, with zero-point terms added, r²SCAN+rVV10 was off by 0.27 eV on average (31% of their mean size), and too low in 2. On the same structures the error was 0.26 eV (30%) in HSE06-D3(BJ), 0.28 eV (33%) in rev-vdW-DF2, 0.48 eV (56%) in RPBE. Of 5 differences over 0.3 eV between those cases, r²SCAN+rVV10 had the right sign in 3, and was off by 0.45 eV (55%) on average. One reference was measured in supercritical CO₂, and one is our slope through two measured rates. No barrier of a metal precursor, or on a nitride, was checked. As a rough test of energies, one molecule's ligand exchanges in r²SCAN+rVV10 released this share of a whole cycle's measured heat, which includes the film's condensation: 72% for Al₂O₃. RPBE has no dispersion term, so can put a state that dispersion binds, as it does a large adsorbed molecule, far too high. The methods' agreement is therefore also counted without it."], "members": [{"member": "Cl", "note": "Its own record lists a doubt. It lies at whichever site of one amorphous patch its own search chose, so a difference from another member can be that of their sites.", "r²SCAN+rVV10": -0.81, "HSE06-D3(BJ)": -0.78, "rev-vdW-DF2": -0.76, "RPBE": -0.33, "ωB97M-V": -0.73}, {"member": "OEt", "note": "Its own record lists a doubt. It lies at whichever site of one amorphous patch its own search chose, so a difference from another member can be that of their sites.", "r²SCAN+rVV10": -1.02, "HSE06-D3(BJ)": -0.88, "rev-vdW-DF2": -0.83, "RPBE": -0.21, "ωB97M-V": -0.93}], "agreement": {"margin": 0.03, "all methods but RPBE": {"on_each_member's_sign": {"agree": 2, "disagree": 0}, "on_each_pair's_order": {"agree": 1, "disagree": 0}}, "all methods": {"on_each_member's_sign": {"agree": 2, "disagree": 0}, "on_each_pair's_order": {"agree": 0, "disagree": 1}}, "HSE06-D3(BJ) against r²SCAN+rVV10": {"on_each_member's_sign": {"agree": 2, "disagree": 0}, "on_each_pair's_order": {"agree": 1, "disagree": 0}, "mean_difference": 0.085, "mean_absolute_difference_as_percent_of_the_mean_size": 9.3, "mean_absolute_difference_in_changes_between_members_as_percent_of_their_mean_size": 52.4}, "rev-vdW-DF2 against r²SCAN+rVV10": {"on_each_member's_sign": {"agree": 2, "disagree": 0}, "on_each_pair's_order": {"agree": 1, "disagree": 0}, "mean_difference": 0.12, "mean_absolute_difference_as_percent_of_the_mean_size": 13.1, "mean_absolute_difference_in_changes_between_members_as_percent_of_their_mean_size": 66.7}, "ωB97M-V against r²SCAN+rVV10": {"on_each_member's_sign": {"agree": 2, "disagree": 0}, "on_each_pair's_order": {"agree": 1, "disagree": 0}, "mean_difference": 0.085, "mean_absolute_difference_as_percent_of_the_mean_size": 9.3, "mean_absolute_difference_in_changes_between_members_as_percent_of_their_mean_size": 4.8}, "RPBE against r²SCAN+rVV10": {"on_each_member's_sign": {"agree": 2, "disagree": 0}, "on_each_pair's_order": {"agree": 0, "disagree": 1}, "mean_difference": 0.645, "mean_absolute_difference_as_percent_of_the_mean_size": 70.5, "mean_absolute_difference_in_changes_between_members_as_percent_of_their_mean_size": 157.1}}}, {"quantity": "the reaction energy, in eV", "methods_and_checks": ["Plane-wave PAW DFT on slabs in the DFT code, with no zero-point terms. A learned potential proposed the structures, r²SCAN+rVV10 converged them, and any other method is a single point on those. This sort of step missed our check against measurements. Against 4 measured apparent activation energies, of silanes with silica's OH and of water with Al–CH₃, with zero-point terms added, r²SCAN+rVV10 was off by 0.27 eV on average (31% of their mean size), and too low in 2. On the same structures the error was 0.26 eV (30%) in HSE06-D3(BJ), 0.28 eV (33%) in rev-vdW-DF2, 0.48 eV (56%) in RPBE. Of 5 differences over 0.3 eV between those cases, r²SCAN+rVV10 had the right sign in 3, and was off by 0.45 eV (55%) on average. One reference was measured in supercritical CO₂, and one is our slope through two measured rates. No barrier of a metal precursor, or on a nitride, was checked. As a rough test of energies, one molecule's ligand exchanges in r²SCAN+rVV10 released this share of a whole cycle's measured heat, which includes the film's condensation: 72% for Al₂O₃. RPBE has no dispersion term, so can put a state that dispersion binds, as it does a large adsorbed molecule, far too high. The methods' agreement is therefore also counted without it."], "members": [{"member": "Cl", "note": "Its own record lists a doubt. In RPBE another of its products lies lower. It lies at whichever site of one amorphous patch its own search chose, so a difference from another member can be that of their sites.", "r²SCAN+rVV10": -0.5, "HSE06-D3(BJ)": -0.42, "rev-vdW-DF2": -0.44, "RPBE": -0.25, "ωB97M-V": -0.49}, {"member": "OEt", "note": "Its own record lists a doubt. It lies at whichever site of one amorphous patch its own search chose, so a difference from another member can be that of their sites.", "r²SCAN+rVV10": 0.08, "HSE06-D3(BJ)": 0.0, "rev-vdW-DF2": 0.0, "RPBE": -0.37, "ωB97M-V": 0.15}], "agreement": {"margin": 0.03, "all methods but RPBE": {"on_each_member's_sign": {"agree": 1, "disagree": 0, "too_close_to_tell": 1}, "on_each_pair's_order": {"agree": 1, "disagree": 0}}, "all methods": {"on_each_member's_sign": {"agree": 1, "disagree": 1}, "on_each_pair's_order": {"agree": 0, "disagree": 1}}, "HSE06-D3(BJ) against r²SCAN+rVV10": {"on_each_member's_sign": {"agree": 1, "disagree": 0, "too_close_to_tell": 1}, "on_each_pair's_order": {"agree": 1, "disagree": 0}, "mean_difference": 0.0, "mean_absolute_difference_as_percent_of_the_mean_size": 27.6, "mean_absolute_difference_in_changes_between_members_as_percent_of_their_mean_size": 27.6}, "rev-vdW-DF2 against r²SCAN+rVV10": {"on_each_member's_sign": {"agree": 1, "disagree": 0, "too_close_to_tell": 1}, "on_each_pair's_order": {"agree": 1, "disagree": 0}, "mean_difference": -0.01, "mean_absolute_difference_as_percent_of_the_mean_size": 24.1, "mean_absolute_difference_in_changes_between_members_as_percent_of_their_mean_size": 24.1}, "ωB97M-V against r²SCAN+rVV10": {"on_each_member's_sign": {"agree": 2, "disagree": 0}, "on_each_pair's_order": {"agree": 1, "disagree": 0}, "mean_difference": 0.04, "mean_absolute_difference_as_percent_of_the_mean_size": 13.8, "mean_absolute_difference_in_changes_between_members_as_percent_of_their_mean_size": 10.3}, "RPBE against r²SCAN+rVV10": {"on_each_member's_sign": {"agree": 1, "disagree": 1}, "on_each_pair's_order": {"agree": 0, "disagree": 1}, "mean_difference": -0.1, "mean_absolute_difference_as_percent_of_the_mean_size": 120.7, "mean_absolute_difference_in_changes_between_members_as_percent_of_their_mean_size": 120.7}}}]}